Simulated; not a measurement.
{"formula": "FePtSb4", "space_group": "P2/m", "property": "relaxed structure and formation energy", "method": {"name": "r²SCAN", "program": "dft", "known_error": "On magnetic metals in our tests, it missed measured formation enthalpies by 0.08 eV per atom and volumes by 2% on average. Its competing phases and elements may have used any of our builds. Put on one zero, their energies agreed within 0.13 meV per atom in nine of ten, but about one magnetic run in fifty ended in another state."}, "notes": ["A learned potential took the relaxation's first steps, and DFT finished it. No distortion of lower symmetry was looked for, except any that an order of spins or orbitals brings, so the crystal may be unstable against one.", "The values with spin–orbit coupling rest on a further run, with no atom moved and the spins started along c. All the others leave it out.", "The hull is built from a list of measured and predicted phases of these elements, in the same method. Most of those were relaxed by a learned potential and then loosely by DFT, which in a few left the potential's cell as it was.", "In our tests the cohesive energies of 22 transition metals missed by 0.4 eV per atom on average, and a compound carries its elements' errors in proportion.", "The states at the Fermi level are averaged over about 0.1 eV.", "A label such as Sb1 counts that element's sites, in the structure's order.", "The formation energy is relative to ferromagnetic bcc Fe, fcc Pt and rhombohedral Sb.", "Our list of phases has no other structure of this formula, so none was compared.", "r²SCAN puts the magnetic metals Cr, Fe and Co too low in energy beside many of their compounds, so one that has been made can seem unstable, most of all where that element is among its competing phases. In our tests, the formation energies of CoSb, Co₂P, Zr₂Co, HfCo₂, FeGe, FeSi and Cr₃Si lay about 0.1 to 0.2 eV per atom above measured ones, but those of Pt's alloys with Cr or Fe (CrPt₃, FePt, FePt₃ and Fe₃Pt) lay about as far below.", "r²SCAN can give a metal moments that are too large, or that the real one lacks, and can choose the wrong order."], "structure": {"cell": {"a": 5.486, "b": 3.742, "c": 6.527, "beta": 89.51}, "sites": [["Fe", "1a", 0, 0, 0], ["Pt", "1h", 0.5, 0.5, 0.5], ["Sb", "2m", 0.1927, 0, 0.6466], ["Sb", "2n", 0.2889, 0.5, 0.1314]], "relaxed_in": "r²SCAN", "before_relaxation": {"source": "a calculated one, made by putting other elements into a structure from the Materials Project or the Crystallography Open Database and relaxing it with the learned potential PET-OMat", "space_group": "P2/m", "cell": {"a": 5.7, "b": 3.565, "c": 6.56, "beta": 90.14}, "sites": [["Fe", "1a", 0, 0, 0], ["Pt", "1h", 0.5, 0.5, 0.5], ["Sb", "2m", 0.1872, 0, 0.6505], ["Sb", "2n", 0.2922, 0.5, 0.1288]]}}, "values": {"formation_energy_eV_per_atom": -0.218, "energy_above_hull_meV_per_atom": 52, "cohesive_energy_eV_per_atom": 3.64, "band_gap_eV": 0.0, "states_at_fermi_level_per_eV_per_atom": 0.23, "unenhanced_sommerfeld_coefficient_mJ_per_K2_per_mol_of_atoms": 0.54, "density_g_per_cm3": 9.15, "volume_Å3_per_atom": 22.33, "magnetic_order": "antiferromagnetic", "kind_of_order_is_decided_in_this_method": true, "net_moment_μB_per_formula_unit": 0.0, "formation_energy_with_spin_orbit_eV_per_atom": -0.21, "band_gap_with_spin_orbit_eV": 0.0, "states_at_fermi_level_with_spin_orbit_per_eV_per_atom": 0.23, "dimensions_of_bonding": 3, "is_polar": false, "nearest_neighbours_Å": {"Fe–Sb": 2.53, "Pt–Sb": 2.68}, "neighbours": {"Fe": "6 Sb (2 at 2.53 and 4 at 2.60 Å) [octahedron]", "Pt": "6 Sb (2 at 2.68 and 4 at 2.69 Å) [octahedron]", "Sb1": "1 Fe at 2.53 Å, 2 Pt at 2.69 Å and 1 Sb at 2.86 Å", "Sb2": "2 Fe at 2.60 Å, 1 Pt at 2.68 Å and 1 Sb at 2.87 Å"}, "shortest_distances_of_other_pairs_Å": {"Fe–Fe": 3.74, "Pt–Pt": 3.74}, "lowest_mixture_of_other_formulas": [{"formula": "FePtSb6", "space_group": "C2/m", "share_of_atoms": 0.667, "formation_energy_eV_per_atom": -0.206, "structure_is_from": "Alexandria"}, {"formula": "PtSb2", "space_group": "Pa-3", "share_of_atoms": 0.25, "formation_energy_eV_per_atom": -0.53, "structure_is_from": "the Materials Project"}, {"formula": "Fe", "share_of_atoms": 0.083}], "energy_above_that_mixture_meV_per_atom": 52}, "notes_on_the_results": {"notes": ["Its electrons could fill whole bands, but these overlap the next by at least 1.61 eV."]}, "run_times": {"relaxation_and_ground_state": ["r²SCAN single point, 12 runs (6 atoms): from 11 s (324 k-points, light settings) to 25 s (300 k-points, spin-polarised, light settings) on 4 vCPUs (AMD EPYC), summing to 3.6 min.", "r²SCAN single point, 15 runs (spin-polarised): from 12 s (12 atoms, 162 k-points, light settings) to 35 s (12 atoms, 320 k-points) on 16 vCPUs (AMD EPYC), summing to 4.6 min.", "r²SCAN relaxation, 3 runs (spin-polarised): from 20 s (6 atoms, 280 k-points, 8 steps) to 79 s (12 atoms, 150 k-points, 14 steps) on 16 vCPUs (AMD EPYC), summing to 2.2 min.", "r²SCAN single point with band energies (12 atoms, 336 k-points, bands at 253 k-points, spin-polarised): 38 s on 16 vCPUs (AMD EPYC).", "r²SCAN single point with density of states (12 atoms, 72 k-points, 576-point k-mesh for the density of states, spin-polarised): 31 s on 16 vCPUs (AMD EPYC).", "r²SCAN+SOC single point with density of states (12 atoms, 72 k-points, 576-point k-mesh for the density of states): 1.7 min on 16 vCPUs (AMD EPYC).", "Together these used 2.8 vCPU-hours."]}}